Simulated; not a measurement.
{"formula": "KAg3Se2", "space_group": "C2/m", "property": "refractive index and optical absorption", "method": {"name": "r²SCAN by independent particles, moved to HSE06's gap, without excitons, local fields, phonons or spin–orbit coupling", "program": "dft", "known_error": "In our tests on 54 crystals with direct gaps over 1.2 eV, it missed the refractive index measured below the gap by 3% on average, while Abbe numbers were about a quarter too high, and absorption near the edge was often only half the measured."}, "notes": ["The onsets share the error of HSE06's gap. In our tests on 80 compounds of Cu or Ag, HSE06 missed the measured gap by 0.35 eV on average, and was usually too narrow.", "The remaining notes are on the crystal's structure and ground state.", "r²SCAN puts Cu's and Ag's filled d levels too high, so such a compound's gap is typically 0.6 to 1.1 eV too narrow, and can close."], "caution": "Some of these results are doubtful; see the notes after them.", "structure": {"cell": {"a": 16.548, "b": 4.363, "c": 8.874, "beta": 115.11}, "sites": [["K", "4i", 0.1347, 0, 0.0493], ["Ag", "4i", 0.0574, 0, 0.4048], ["Ag", "4i", 0.3123, 0, 0.563], ["Ag", "4i", 0.4074, 0, 0.3539], ["Se", "4i", 0.2037, 0, 0.7089], ["Se", "4i", 0.4843, 0, 0.79]], "relaxed_in": "r²SCAN", "starting_structure": "a measured one from the Crystallography Open Database"}, "values": {"refractive_index_at_long_wavelengths": 2.79, "electronic_permittivity": 7.81, "refractive_index_at_589_nm": 2.9, "refractive_index_at_589_nm_by_polarisation": {"nearly perpendicular to the bc plane": 2.77, "along b": 2.86, "at 9° from c": 3.08}, "birefringence_at_long_wavelengths": 0.186, "birefringence_at_589_nm": 0.311, "abbe_number": null, "onset_of_direct_absorption_at_1_per_μm_eV": 0.89, "onset_above_band_gap_eV": 0.14, "onset_of_direct_absorption_at_10_per_μm_eV": 1.97, "direct_absorption_at_589_nm_per_μm": 12, "efficiency_of_an_ideal_solar_cell_0.5_μm_thick_by_direct_absorption_percent": 21.9}, "measured": ["The measured optical gap is about 1 eV, an indirect gap, at an unstated temperature, by UV–vis spectroscopy, taken here to be of the form with space group C2/m (Rettie et al., Journal of the American Chemical Society, 2018).", "A measured optical gap includes the effect of vibrations, which usually narrow it, by as much as 1 eV in the widest gaps. The exciton's binding lowers it too, and only some calculations include that. It can lie above a calculated one where the gap is indirect or forbidden, or where it is read from a Tauc plot, which depends on the kind of transition that is assumed."], "ground_state": {"method": "r²SCAN", "program": "dft", "energy_above_hull_meV_per_atom": 0, "magnetic_order": "none"}, "notes_on_the_results": {"notes": ["Every transition is moved up by 0.45 eV, which makes the least direct gap 0.84 eV, as in HSE06. The band gap in HSE06 is 0.75 eV, and without phonons nothing is absorbed between the two.", "The transition across r²SCAN's least direct gap, at Γ, is weak: its Kane energy 2|p|²/m is 0.81 eV, as a mean over polarisations. The first transition at that point whose mean Kane energy is 1 eV or more lies 0.42 eV higher.", "Some polarisation reaches 1 per μm at 0.85 eV, and at 1.16 eV all of them do, a spread of 0.31 eV. The first polarisation lies along b and the last at 43° from c, 90° apart.", "Up to 8 eV, the mean ε₂, smoothed, has peaks of 3.8 at 2.3 eV, 6.8 at 4.4 eV and 8.0 at 5.8 eV.", "Light of 589 nm lies above the direct gap, so the index there is the real part of a complex one, which we haven't tested and which can change fast with the wavelength. The mean index doesn't rise from 656 nm to 486, where it is 2.93 and 2.68, so it has no Abbe number.", "Sunlight (AM1.5G) offers 57.6 mA/cm² above the band gap of 0.75 eV, of which a film 500 nm thick on a mirror, with no reflection at its front, absorbs 50.7 by direct transitions. With only the radiative loss of a perfect absorber with that gap, a film's efficiency would be 21.9%. That is as uncertain as the absorption near the edge.", "The shift exceeds the gap that it corrects, so the strength of the absorption near the edge is uncertain.", "The remaining notes are on the crystal's structure and ground state.", "Learned potentials relaxed some other structures of this formula and put them higher, and DFT didn't calculate them, so one may still be lower."]}, "run_times": {"this_property": ["HSE06 single point with band energies (12 atoms, 60 k-points, bands at 3 k-points): 50 s on 16 vCPUs (AMD EPYC).", "HSE06 single point (12 atoms, 60 k-points): 2.3 min on 16 vCPUs (AMD EPYC).", "r²SCAN single point with independent-particle optics, 2 runs (12 atoms, 120 k-points): 32 s (1 k-point for the optics, 16 empty bands) and 20 min (54 empty bands) on 4 vCPUs (AMD EPYC).", "Together these used 2.2 vCPU-hours."]}}